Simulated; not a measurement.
{"material": "amorphous SiO₂/largely crystalline HfO₂ with an oxide layer of 50% Pm and 50% Sm, at 10.9×10¹⁴ cations/cm²", "family": "thinner and thicker dipole layers between amorphous silica and largely crystalline hafnia", "design": {"dopant": "Pm", "codopant": "Sm", "share": 50, "cations": 12}, "added_cations_1e14_per_cm2": {"Pm": 5.44, "Sm": 5.44}, "method": "Learned potentials made this structure. NEP89 quenched the two films, and PET-MAD relaxed them, and then, with every mass set to 25 u, melted the middle of the stack at 5000 K, held it at 3200 K for 4.5 ps, cooled it to 1400 K in 9 ps and then to 100 K, and relaxed it. r²SCAN in our DFT code at 500 eV (PAW, Γ point, dipole correction) then relaxed it for up to 12 steps, towards 0.12 eV/Å. Atoms tagged 0 stayed where the potentials put them, and those tagged 2 moved as one body. The undoped stacks' and crystalline oxides' values were calculated beforehand in our DFT code, with the same PAW files. A threshold shift is the vacuum step of a blank, which is the same stack with a layer of HfO₂, less this stack's. The learned potential is poor for open 4f shells, so it melted La in place of Pm, and only the DFT relaxation tells the two apart. There Pm is trivalent, with its 4f electrons held in the core, so their levels are left out of the gap. The learned potential is poor for open 4f shells, so it melted Y in place of Sm, and only the DFT relaxation tells the two apart. There Sm is trivalent, with its 4f electrons held in the core, so their levels are left out of the gap. The blank's layer has as many cations as this one. What HSE06 adds to the blank is taken from a blank with eight. No cell was tested for whether bonds still join the silica to the hafnia.", "check_against_measurements": "At this dose the method failed its check. With La, Al and Y, mean shifts from the blank were 0.37 V off, where predicting no shift gives 0.29, though the three came out in the measured order. From the stack with no layer, which wasn't the check's zero, they were 0.20 V off. The measured values were interpolated or scaled from other doses, and the other elements and quantities are unchecked at this one. No measured shift was compared for Pm. No measured shift was compared for Sm.", "limits": "There is no silicon channel, gate metal or fixed charge, and the layer was put at the interface by hand. The potentials have no explicit long-range electrostatics. PET-MAD's energies favour large dipoles more than r²SCAN's do, so it probably exaggerates differences between layers. The slab's free faces can set its gap. The melt's height is fixed by an assumed volume for each oxide, which the added thickness mostly repeats.", "note": "This is one small glass. Its step scatters from glass to glass by 0.6 to 1.2 V, depending on the layer, so only the mean of many is a prediction. A state's shares are as our DFT code divides it among the atoms, and another division would give other shares.", "caution": "Some of these results are doubtful; see the notes after them.", "zero_of_the_shifts": "The blank only adds HfO₂ to HfO₂, which should shift nothing, yet its vacuum step lies 0.41 ± 0.05 V from that of the stack with no layer, for an unknown cause. So the zero of these shifts is unsure by about that much, and those from the blank were mostly more negative than the measured ones.", "threshold_shift_of_all_cells_V": {"mean": -0.766, "standard_error": 0.071, "cells": 128, "mean_from_the_stack_with_no_layer": -0.356}, "r2SCAN": {"vacuum_step_hafnia_less_silica_eV": -1.016, "slab_gap_eV": 4.293, "highest_filled_state_shares": {"O": 0.95, "Si": 0.0, "Hf": 0.05, "Pm": 0.0, "Sm": 0.0}, "lowest_empty_state_shares": {"O": 0.47, "Si": 0.01, "Hf": 0.26, "Pm": 0.18, "Sm": 0.08}, "threshold_shift_V": -0.671, "largest_force_left_eV_per_angstrom": 0.439, "dopants": {"Pm": {"effective_coordination_number": 5.15, "oxygen_bond_angstrom": 2.364, "share_of_its_oxygens_on_Si": 0.41, "share_of_its_oxygens_on_Hf": 0.59}, "Sm": {"effective_coordination_number": 5.88, "oxygen_bond_angstrom": 2.367, "share_of_its_oxygens_on_Si": 0.52, "share_of_its_oxygens_on_Hf": 0.55}}, "Si_O_Si_bridges": 39, "oxygens_on_one_Si": 19, "O_O_bonds": 0}, "structure_from_the_learned_potentials": {"cell_angstrom": [10.5, 10.5, 31.0], "elements": "O O O O O Si O Si O O O O Si O Si O Si O Si O O O O Si O Si Si Si O Si O O O Si O Si Si O Si Si O O Si O O Si O Si O O O O O O O Si Si O O O O Si O O O O O O Si O O Si O Hf O O O O Hf Hf O O Hf O O Hf O O Hf O Hf O O O O O Hf O Hf O O O O O O O Hf O O O Hf Hf Hf O O Hf O Hf Hf O O O Hf Hf Hf O O O O O O Hf Hf Hf O O Hf O O O O O O Hf O O O O Pm O Pm O O O Pm Sm Sm O Sm O O Sm O O O Pm O Sm O O O Pm Sm Pm", "tags": "000101110101011001100000000101101110000000101101110011000101111110111101122221211211221121212222121122221221211221121212221111222112111211111212111111111111111111111111111111", "positions_angstrom": [[1.98, 3.914, 7.998], [7.871, 2.614, 8.116], [5.545, 5.747, 6.62], [5.199, 8.013, 10.468], [4.013, 0.08, 6.04], [4.642, 3.678, 12.46], [3.367, 6.575, 14.982], [0.99, 5.86, 11.524], [9.98, 6.447, 5.238], [2.325, 3.152, 15.549], [4.756, 4.007, 8.387], [7.243, 0.58, 12.119], [0.583, 4.335, 8.727], [7.13, 9.663, 9.852], [3.558, 7.589, 10.773], [0.914, 9.46, 8.977], [7.845, 2.907, 6.501], [3.642, 6.161, 9.821], [2.194, 10.31, 9.576], [8.814, 4.104, 5.979], [8.344, 1.584, 5.665], [6.611, 7.559, 8.297], [1.002, 4.284, 5.584], [5.262, 9.753, 6.656], [1.362, 9.98, 6.463], [8.335, 0.04, 6.188], [10.143, 5.045, 6.078], [2.699, 1.995, 14.461], [5.351, 8.254, 6.032], [9.86, 8.485, 15.534], [10.278, 5.695, 17.052], [2.798, 0.661, 8.291], [7.868, 4.067, 15.944], [8.099, 10.457, 10.883], [3.753, 7.485, 12.445], [9.176, 7.733, 5.876], [5.084, 4.227, 6.818], [10.095, 8.07, 7.173], [2.203, 3.553, 6.41], [0.196, 9.522, 7.528], [6.27, 3.27, 6.25], [4.989, 9.603, 8.243], [6.839, 1.695, 13.209], [9.394, 0.018, 7.443], [8.793, 1.223, 10.156], [4.58, 4.833, 9.793], [2.123, 1.965, 6.105], [4.357, 6.638, 13.684], [1.334, 1.68, 13.537], [8.489, 3.858, 10.534], [6.756, 10.362, 6.527], [8.835, 9.25, 5.259], [5.753, 7.312, 14.129], [9.202, 9.447, 11.472], [10.26, 2.956, 8.9], [2.582, 0.539, 6.692], [6.294, 7.138, 6.749], [3.039, 9.131, 10.314], [7.734, 7.048, 6.068], [10.154, 9.095, 17.07], [3.892, 3.749, 10.96], [8.542, 3.967, 14.485], [1.822, 7.18, 11.085], [5.867, 7.657, 16.87], [1.77, 0.865, 10.72], [10.331, 5.324, 7.681], [5.972, 5.13, 10.47], [0.934, 4.774, 10.254], [8.754, 2.689, 9.476], [6.059, 2.934, 12.47], [3.7, 4.014, 6.001], [5.948, 8.732, 9.254], [4.558, 0.712, 18.678], [1.788, 7.308, 24.234], [5.286, 0.625, 25.762], [0.038, 0.939, 23.936], [5.285, 3.432, 25.7], [6.63, 10.318, 17.03], [8.789, 2.058, 24.229], [6.465, 1.095, 18.545], [10.165, 1.97, 19.66], [1.786, 0.626, 25.757], [3.575, 3.496, 21.571], [0.118, 9.85, 20.14], [5.289, 8.685, 25.708], [5.289, 7.309, 24.239], [8.7, 4.338, 20.649], [8.369, 0.067, 18.854], [3.539, 9.974, 25.334], [1.683, 7.642, 21.959], [0.04, 9.976, 25.332], [9.865, 9.802, 14.528], [3.537, 0.94, 23.942], [8.788, 5.873, 25.759], [5.283, 5.872, 25.762], [7.042, 8.717, 23.757], [3.19, 9.716, 18.765], [0.038, 6.192, 23.94], [3.956, 6.84, 17.255], [4.502, 6.412, 19.197], [1.786, 5.872, 25.755], [3.537, 6.192, 23.939], [1.784, 3.432, 25.695], [7.037, 6.193, 23.947], [4.117, 3.486, 19.535], [3.531, 3.462, 23.745], [0.035, 4.721, 25.324], [9.894, 6.996, 19.844], [0.037, 8.712, 23.754], [6.274, 4.892, 20.858], [8.994, 0.679, 20.766], [3.534, 4.722, 25.326], [5.286, 2.058, 24.233], [8.888, 2.223, 22.127], [0.881, 4.364, 19.297], [7.039, 9.975, 25.338], [5.271, 2.463, 22.12], [1.786, 2.057, 24.226], [7.924, 6.298, 20.492], [1.791, 8.683, 25.703], [8.786, 3.434, 25.698], [0.033, 3.463, 23.741], [0.875, 6.226, 18.596], [5.657, 4.743, 18.808], [10.327, 8.337, 21.497], [5.169, 7.333, 22.087], [7.036, 3.466, 23.747], [7.038, 0.943, 23.948], [8.789, 8.684, 25.711], [6.787, 3.018, 18.37], [2.26, 7.702, 19.055], [7.036, 4.723, 25.331], [7.096, 3.199, 21.617], [3.482, 7.176, 20.973], [8.818, 7.069, 22.138], [8.792, 0.626, 25.759], [10.418, 0.283, 18.236], [1.958, 2.436, 21.9], [5.131, 5.127, 16.917], [3.54, 2.689, 13.168], [10.082, 1.749, 16.897], [3.546, 8.716, 23.752], [8.411, 7.775, 15.783], [8.789, 7.312, 24.24], [8.244, 2.442, 13.782], [6.092, 1.034, 14.411], [7.889, 5.181, 13.672], [1.563, 4.907, 12.702], [5.151, 9.676, 15.348], [7.012, 1.318, 20.584], [9.077, 3.823, 18.007], [7.505, 5.743, 18.496], [4.044, 9.142, 20.466], [4.721, 5.095, 13.194], [7.801, 5.815, 11.432], [7.669, 8.516, 17.837], [1.274, 5.408, 15.192], [0.419, 7.499, 14.776], [6.867, 6.113, 15.652], [1.873, 0.656, 18.288], [10.077, 6.553, 11.886], [10.068, 1.478, 14.788], [8.739, 9.668, 21.922], [3.3, 0.673, 15.07], [2.838, 5.265, 21.326], [6.173, 9.358, 21.625], [3.589, 8.863, 17.049], [1.791, 2.806, 11.608], [2.359, 5.519, 17.259], [7.142, 8.094, 19.949], [10.141, 3.839, 14.644], [0.497, 8.768, 12.463], [0.156, 3.563, 21.324], [2.522, 2.992, 17.95]]}, "structure_after_r2SCAN": {"cell_angstrom": [10.5, 10.5, 31.0], "elements": "O O O O O Si O Si O O O O Si O Si O Si O Si O O O O Si O Si Si Si O Si O O O Si O Si Si O Si Si O O Si O O Si O Si O O O O O O O Si Si O O O O Si O O O O O O Si O O Si O Hf O O O O Hf Hf O O Hf O O Hf O O Hf O Hf O O O O O Hf O Hf O O O O O O O Hf O O O Hf Hf Hf O O Hf O Hf Hf O O O Hf Hf Hf O O O O O O Hf Hf Hf O O Hf O O O O O O Hf O O O O Pm O Pm O O O Pm Sm Sm O Sm O O Sm O O O Pm O Sm O O O Pm Sm Pm", "tags": "000101110101011001100000000101101110000000101101110011000101111110111101122221211211221121212222121122221221211221121212221111222112111211111212111111111111111111111111111111", "positions_angstrom": [[1.98, 3.914, 7.998], [7.871, 2.614, 8.116], [5.545, 5.747, 6.62], [5.261, 8.069, 10.454], [4.013, 0.08, 6.04], [4.462, 3.51, 12.32], [3.57, 6.556, 14.828], [0.982, 6.024, 11.371], [9.98, 6.447, 5.238], [2.359, 2.736, 15.351], [4.756, 4.007, 8.387], [7.001, 0.329, 11.912], [0.583, 4.335, 8.727], [7.232, 9.69, 9.629], [3.592, 7.616, 10.665], [0.914, 9.46, 8.977], [7.845, 2.907, 6.501], [3.69, 6.23, 9.674], [2.186, 10.335, 9.572], [8.814, 4.104, 5.979], [8.344, 1.584, 5.665], [6.611, 7.559, 8.297], [1.002, 4.284, 5.584], [5.262, 9.753, 6.656], [1.362, 9.98, 6.463], [8.335, 0.04, 6.188], [10.143, 5.045, 6.078], [2.706, 1.569, 14.261], [5.351, 8.254, 6.032], [10.018, 8.266, 15.103], [10.362, 5.43, 16.598], [2.798, 0.661, 8.291], [8.405, 3.683, 15.395], [8.07, 10.504, 10.747], [3.765, 7.328, 12.295], [9.176, 7.733, 5.876], [5.084, 4.227, 6.818], [10.095, 8.07, 7.173], [2.203, 3.553, 6.41], [0.196, 9.522, 7.528], [6.27, 3.27, 6.25], [4.989, 9.603, 8.243], [6.74, 1.484, 13.001], [9.394, 0.018, 7.443], [8.644, 1.442, 10.283], [4.532, 4.832, 9.792], [2.123, 1.965, 6.105], [4.464, 6.484, 13.463], [1.276, 1.147, 13.509], [8.525, 4.12, 10.337], [6.756, 10.362, 6.527], [8.835, 9.25, 5.259], [5.928, 7.115, 13.744], [9.276, 9.599, 11.242], [10.26, 2.956, 8.9], [2.582, 0.539, 6.692], [6.294, 7.138, 6.749], [3.106, 9.207, 10.302], [7.734, 7.048, 6.068], [10.364, 8.994, 16.576], [3.723, 3.76, 10.858], [8.754, 3.717, 13.798], [1.834, 7.302, 10.882], [6.042, 7.325, 16.525], [1.621, 0.796, 10.735], [10.331, 5.324, 7.681], [5.876, 5.102, 10.586], [0.883, 4.854, 10.207], [8.728, 2.814, 9.458], [5.804, 2.644, 12.339], [3.7, 4.014, 6.001], [5.984, 8.769, 9.217], [5.112, -0.059, 18.803], [1.955, 6.828, 23.709], [5.452, 0.145, 25.237], [0.204, 0.458, 23.41], [5.451, 2.952, 25.175], [6.923, 9.927, 16.645], [8.955, 1.578, 23.704], [6.791, 0.648, 18.171], [10.405, 1.701, 19.28], [1.952, 0.145, 25.232], [3.718, 2.957, 21.048], [0.442, 9.548, 19.736], [5.456, 8.205, 25.183], [5.456, 6.829, 23.714], [8.701, 4.02, 20.215], [8.691, -0.264, 18.462], [3.705, 9.494, 24.808], [1.776, 7.082, 21.455], [0.206, 9.496, 24.806], [9.816, 9.509, 14.063], [3.704, 0.46, 23.417], [8.955, 5.393, 25.234], [5.45, 5.392, 25.237], [7.208, 8.237, 23.232], [3.425, 9.403, 18.565], [0.204, 5.712, 23.415], [4.125, 6.61, 16.929], [4.644, 5.96, 18.85], [1.953, 5.392, 25.23], [3.704, 5.712, 23.414], [1.951, 2.952, 25.17], [7.204, 5.713, 23.422], [4.118, 2.967, 18.953], [3.698, 2.982, 23.22], [0.202, 4.241, 24.799], [9.918, 6.903, 19.187], [0.204, 8.232, 23.229], [6.2, 4.342, 20.428], [9.298, 0.308, 20.397], [3.7, 4.242, 24.801], [5.453, 1.578, 23.708], [9.08, 1.88, 21.661], [0.805, 4.195, 18.819], [7.206, 9.495, 24.813], [5.418, 1.91, 21.602], [1.953, 1.577, 23.701], [7.64, 5.906, 20.21], [1.958, 8.203, 25.178], [8.953, 2.954, 25.173], [0.199, 2.983, 23.216], [0.96, 6.034, 18.122], [5.663, 4.226, 18.33], [10.456, 7.908, 20.957], [5.476, 6.806, 21.552], [7.202, 2.986, 23.222], [7.204, 0.463, 23.423], [8.956, 8.204, 25.186], [6.982, 2.624, 17.998], [2.491, 7.38, 18.593], [7.202, 4.243, 24.806], [7.238, 2.721, 21.121], [3.652, 6.654, 20.582], [9.009, 6.552, 21.591], [8.959, 0.146, 25.234], [10.747, 0.057, 17.895], [2.086, 1.959, 21.395], [5.239, 4.794, 16.497], [3.288, 2.532, 12.971], [10.395, 1.688, 16.682], [3.713, 8.236, 23.227], [8.644, 7.453, 15.379], [8.956, 6.831, 23.714], [8.22, 2.247, 13.206], [6.317, 0.827, 14.368], [8.0, 4.998, 13.206], [1.668, 5.123, 12.514], [5.362, 9.358, 15.073], [7.297, 0.854, 20.205], [9.167, 3.62, 17.702], [7.538, 5.383, 18.166], [4.01, 8.657, 20.344], [4.647, 4.863, 13.18], [7.774, 5.98, 11.209], [8.006, 8.07, 17.554], [1.422, 5.263, 14.807], [0.696, 7.408, 14.418], [7.043, 5.749, 15.277], [2.22, 0.423, 17.973], [10.057, 6.715, 11.668], [9.84, 1.167, 14.613], [8.942, 9.228, 21.426], [3.546, 0.311, 14.7], [2.882, 4.705, 20.86], [6.172, 9.045, 21.138], [3.909, 8.674, 16.826], [1.332, 2.816, 11.734], [2.486, 5.244, 16.912], [7.16, 7.765, 19.623], [10.358, 3.49, 13.601], [0.601, 8.966, 12.138], [0.338, 3.418, 20.955], [2.281, 2.804, 17.59]]}, "notes_on_the_results": {"known_limit": "Where our DFT code holds a lanthanide's 4f shell in the core, it uses pslibrary's PAW files with an added f projector. That projector was set by agreement with VASP, so a repeat in VASP isn't wholly independent. "}, "run_times": ["melt and quench of 2 cells with the learned potential PET-MAD, 64 runs (174 atoms): 3,325 to 5,804 s each on 4 vCPUs (AMD EPYC, Intel Xeon).", "r²SCAN relaxation in our DFT code, 128 runs (174 atoms): 193 to 1,130 s each on 16 vCPUs (AMD EPYC, Intel Xeon).", "HSE06 single point in our DFT code, 4 runs (174 atoms): 570 to 1,102 s each on 16 vCPUs (AMD EPYC, Intel Xeon)."]}